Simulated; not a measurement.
{"material": "amorphous In₇₂Zn₁₇Al₁₁ oxide", "family": "amorphous oxide semiconductors", "design": {"base": "In", "second": "Al", "second_percent": 11, "third": "Zn", "third_percent": 17, "fourth": null, "fourth_percent": 0}, "nominal_atomic_percent": {"Al": 4.55, "In": 29.81, "O": 58.59, "Zn": 7.04}, "method": "One cell of this glass, which learned potentials quenched from the melt and DFT then relaxed. One cell's values scatter about the glass's. Springs kept the hot anions from pairing. So fast a quench leaves more disorder than a real glass has, and the composition may really crystallise or unmix. VASP then calculated the cells in r²SCAN+rVV10 at one k-point, without spin. A cell counts as relaxed if no force is over 0.15 eV/Å. A learned potential proposes how the ions follow a strain or a field, and directions in which it slides are pinned. That can leave one cell's modulus a fifth too high. The moduli are Voigt's averages, an upper bound. Neighbours are counted within 1.32 times the cation's usual distance to its three nearest anions, and their means are over the cations. The mean bond length averages each kind of bond's median. The formation energy is from the elements' crystals and molecules, whose runs had their own cutoff and k-meshes, with no correction. The electrons' responses are plain r²SCAN's. ε∞ is from our DFT code, by perturbation theory on a 3×3×3 mesh, with the cells as VASP had relaxed them. The ions' part of κ is VASP's, with Born charges from a finite field at one k-point. The spectrum is VASP's, of independent electrons on a 3×3×3 mesh, with the empty bands raised by HSE06's shift. Tauc's line is fitted where α is 30,000 to 200,000 per cm, and no gap is given where it ends well below the cells' lowest transitions. The index is at 633 nm, from our DFT code's ε∞, with that spectrum's dispersion.", "check_against_measurements": {"summary": "Against measurements on dense films and bulk glasses of oxides and oxynitrides, this method's mean error, and its root-mean-square error in a change, were: density 1% low and 5% (45 cases); Young's modulus 18% low and 21% (29 cases); index 1% high and 3% (34 cases); dielectric constant κ 3% low and 37% (76 cases); Tauc gap 13% low and 23% (31 cases, and 1 with no value). Over amorphous materials of all sorts, they were 1% high and 2% for 50 bond lengths, and 1% high and 13% for 53 coordination numbers. No formation energy or thermal conductivity was compared. Those cases had ε∞ from VASP's finite field at one k-point, so the index and κ with our DFT code's ε∞ haven't been compared with measurements.", "properties": {"density": {"bar": "met", "least_change_taken_as_resolved": "12%"}, "Young's modulus": {"bar": "missed, with an error in a change of 21% (23% among films), against a bar of 11% and 64% for predicting no change", "least_change_taken_as_resolved": "26%"}, "refractive index": {"bar": "missed, with an error in a change of 4.1% among films, against a bar of 3.5% and 19% for predicting no change", "least_change_taken_as_resolved": "7%"}, "dielectric constant κ": {"bar": "missed, with an error in a change of 37% (45% among films), against a bar of 15% and 90% for predicting no change", "least_change_taken_as_resolved": "57%"}, "mean bond length": {"bar": "missed, with an error in a change of 2.7% among films, against a bar of 2% and 22% for predicting no change", "least_change_taken_as_resolved": "4%"}, "mean coordination number": {"bar": "missed, with an error in a change of 13% (15% among films), against a bar of 10% and 69% for predicting no change", "least_change_taken_as_resolved": "17%"}}}, "atoms_in_the_cell": {"Al": 4, "In": 30, "O": 58, "Zn": 7}, "density_g_per_cm3": 6.354, "youngs_modulus_gpa": 106.275, "mean_coordination": 5.293, "mean_bond_length_angstrom": 2.109, "formation_energy_ev_per_atom": -1.885, "static_dielectric_constant": 17.414, "refractive_index": 2.122, "bulk_modulus_gpa": 106.382, "shear_modulus_gpa": 39.848, "electronic_dielectric_constant": 4.258, "hse06_gap_between_levels_at_gamma_ev": 2.376, "failures": [], "structure_from_the_learned_potential": {"cubic_cell_side_angstrom": 10.921, "positions_angstrom": {"Al": [[5.141, 6.46, 7.896], [4.368, 0.387, 1.119], [7.864, 5.812, 7.763], [9.218, 3.446, 6.223]], "In": [[1.187, 2.975, 9.436], [8.243, 8.186, 9.584], [5.57, 10.741, 9.283], [9.911, 2.657, 1.207], [1.03, 3.801, 4.07], [10.138, 5.557, 9.68], [3.51, 3.624, 6.621], [7.616, 2.641, 9.204], [0.963, 1.304, 6.345], [10.321, 0.069, 9.819], [6.66, 2.549, 1.536], [5.834, 1.253, 6.458], [9.23, 5.683, 2.048], [0.443, 7.966, 3.933], [4.311, 3.022, 9.708], [7.711, 10.489, 0.859], [6.494, 7.437, 2.847], [6.572, 4.524, 4.721], [3.199, 8.753, 2.527], [3.47, 9.492, 6.36], [3.973, 2.281, 3.626], [1.766, 5.175, 1.291], [0.033, 8.844, 7.165], [8.996, 1.39, 4.034], [1.143, 0.555, 2.153], [0.731, 5.665, 6.603], [3.693, 6.76, 4.937], [0.247, 8.345, 0.595], [5.977, 10.37, 3.876], [8.535, 0.093, 6.867]], "O": [[9.417, 9.423, 0.084], [9.944, 8.277, 5.43], [0.156, 5.874, 4.622], [0.024, 4.426, 2.191], [3.964, 7.182, 9.428], [1.155, 9.384, 2.273], [8.714, 6.512, 0.108], [10.896, 1.928, 3.173], [5.165, 2.985, 5.476], [5.447, 1.028, 2.612], [2.67, 4.147, 10.575], [3.742, 10.05, 8.459], [2.408, 2.324, 5.137], [0.05, 3.279, 5.983], [5.527, 3.679, 2.842], [4.218, 9.512, 0.9], [7.336, 9.346, 2.598], [5.709, 1.918, 8.464], [9.298, 6.988, 8.271], [10.101, 0.459, 5.555], [9.116, 5.17, 6.568], [0.931, 6.517, 10.723], [2.544, 5.126, 5.576], [6.106, 3.59, 10.643], [0.947, 4.885, 8.455], [5.803, 6.47, 1.086], [2.973, 6.634, 2.248], [6.641, 10.489, 7.512], [3.537, 1.175, 10.612], [0.382, 1.232, 0.398], [1.489, 7.465, 7.54], [8.344, 3.305, 4.688], [2.395, 8.363, 4.583], [6.467, 5.612, 6.636], [0.628, 1.163, 8.501], [5.989, 0.719, 0.261], [5.27, 5.979, 3.963], [8.176, 4.606, 9.046], [10.449, 3.646, 10.39], [9.461, 9.777, 8.249], [8.364, 1.254, 2.057], [8.249, 3.954, 1.385], [8.461, 2.229, 7.28], [4.214, 4.901, 8.176], [6.615, 9.179, 10.345], [1.547, 10.237, 6.632], [10.344, 7.401, 2.269], [7.95, 6.131, 3.693], [2.728, 3.853, 2.757], [2.858, 2.425, 8.177], [6.645, 6.75, 8.866], [4.397, 7.607, 6.704], [7.348, 0.508, 5.054], [4.51, 0.063, 5.349], [1.18, 9.536, 9.925], [3.107, 0.598, 2.468], [4.918, 8.579, 3.743], [8.541, 1.123, 10.243]], "Zn": [[2.383, 0.314, 9.245], [4.509, 5.266, 2.261], [7.014, 5.41, 10.686], [2.626, 5.714, 9.283], [5.085, 7.935, 10.86], [9.178, 6.508, 5.132], [2.545, 8.431, 9.044]]}}, "structure_relaxed_by_dft": {"cubic_cell_side_angstrom": 10.887, "positions_angstrom": {"Al": [[5.116, 6.438, 7.871], [4.355, 0.378, 1.106], [7.835, 5.799, 7.735], [9.181, 3.432, 6.2]], "In": [[1.182, 2.939, 9.458], [8.23, 8.172, 9.548], [5.574, 10.698, 9.242], [9.875, 2.665, 1.21], [1.033, 3.801, 4.06], [10.119, 5.543, 9.639], [3.486, 3.596, 6.61], [7.594, 2.635, 9.18], [0.962, 1.289, 6.323], [10.3, 0.07, 9.796], [6.639, 2.541, 1.526], [5.846, 1.264, 6.441], [9.194, 5.68, 2.045], [0.413, 7.982, 3.931], [4.296, 3.025, 9.681], [7.687, 10.455, 0.86], [6.447, 7.41, 2.847], [6.546, 4.514, 4.701], [3.171, 8.761, 2.53], [3.471, 9.466, 6.321], [3.973, 2.25, 3.636], [1.761, 5.176, 1.298], [0.043, 8.793, 7.183], [8.98, 1.386, 4.016], [1.159, 0.581, 2.129], [0.698, 5.63, 6.589], [3.638, 6.722, 4.907], [0.261, 8.32, 0.581], [5.962, 10.338, 3.868], [8.524, 0.06, 6.825]], "O": [[9.401, 9.406, 0.103], [9.888, 8.282, 5.44], [0.147, 5.883, 4.607], [0.022, 4.422, 2.188], [3.964, 7.15, 9.387], [1.126, 9.381, 2.263], [8.704, 6.514, 0.098], [10.875, 1.937, 3.159], [5.148, 2.984, 5.464], [5.438, 1.017, 2.591], [2.658, 4.138, 10.555], [3.753, 10.017, 8.422], [2.397, 2.3, 5.121], [0.042, 3.264, 5.964], [5.523, 3.655, 2.85], [4.206, 9.468, 0.884], [7.313, 9.307, 2.59], [5.691, 1.911, 8.44], [9.294, 6.973, 8.23], [10.087, 0.442, 5.521], [9.088, 5.154, 6.55], [0.958, 6.497, 10.668], [2.507, 5.083, 5.551], [6.081, 3.582, 10.613], [0.942, 4.821, 8.424], [5.783, 6.434, 1.085], [2.954, 6.632, 2.264], [6.635, 10.43, 7.476], [3.497, 1.19, 10.604], [0.41, 1.271, 0.373], [1.492, 7.403, 7.544], [8.317, 3.298, 4.66], [2.367, 8.358, 4.581], [6.44, 5.585, 6.614], [0.597, 1.171, 8.459], [5.968, 0.718, 0.245], [5.237, 5.96, 3.953], [8.147, 4.596, 9.016], [10.388, 3.641, 10.359], [9.426, 9.739, 8.243], [8.352, 1.252, 2.046], [8.206, 3.964, 1.374], [8.405, 2.21, 7.239], [4.199, 4.869, 8.156], [6.604, 9.148, 10.32], [1.55, 10.194, 6.643], [10.35, 7.36, 2.25], [7.915, 6.119, 3.685], [2.734, 3.826, 2.739], [2.851, 2.376, 8.167], [6.633, 6.751, 8.822], [4.377, 7.572, 6.665], [7.333, 0.51, 5.027], [4.499, 0.094, 5.331], [1.174, 9.504, 9.878], [3.113, 0.536, 2.486], [4.889, 8.567, 3.743], [8.517, 1.118, 10.215]], "Zn": [[2.398, 0.343, 9.164], [4.488, 5.222, 2.252], [7.004, 5.383, 10.672], [2.582, 5.715, 9.248], [5.078, 7.898, 10.82], [9.131, 6.509, 5.124], [2.564, 8.42, 9.014]]}}, "run_times": ["melt and quench on the learned potential PET-MAD-S 1.6, 6 runs (99 atoms): 8,527 to 14,964 s each on 4 vCPUs (AMD EPYC).", "r²SCAN response to a field in our DFT code, 4 runs (99 atoms): 25 to 34 s each on one H100."]}